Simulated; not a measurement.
{"formula": "Ca2RuO4", "space_group": "Pbca", "property": "magnetic ground state among collinear orders", "method": {"name": "r²SCAN", "program": "dft", "known_error": "On insulators without a U in our tests, it told rightly whether a magnet has a net moment or is an antiferromagnet in 124 of 135, missed measured ordered moments by 0.4 μB on average, and gave an order to 9 of 22 that really have none."}, "notes": ["The moments are spins alone, and a site's is that within a sphere whose radius is about 0.4 of its atom's shortest bond. That holds only a third to three quarters of a 4d or 5d ion's spin.", "A label such as O1 counts that element's sites, in the structure's order."], "caution": "Some of these results are doubtful; see the notes after them.", "structure": {"cell": {"a": 5.356, "b": 5.728, "c": 11.631}, "sites": [["Ca", "8c", -0.0004, 0.0675, 0.3532], ["Ru", "4a", 0, 0, 0], ["O", "8c", 0.0754, 0.0248, 0.8357], ["O", "8c", 0.1897, 0.1965, 0.5295]], "relaxed_in": "r²SCAN", "starting_structure": "a measured one from the Crystallography Open Database"}, "values": {"magnetic_order": "antiferromagnetic", "kind_of_order_is_decided_in_this_method": true, "net_moment_μB_per_formula_unit": 0.0, "site_moments_μB": {"Ru": [1.1, -1.1], "O1": [0.14, -0.14]}, "list_of_orders": [{"order": "the ground state's order (spins opposed in all of the Ru–Ru pairs at 3.92 Å and all at 6.40 Å)", "energy_meV_per_magnetic_atom": -14.7}, {"order": "spins opposed in all of the Ru–Ru pairs at 3.92 Å and half at 6.40 Å", "energy_meV_per_magnetic_atom": -14.2}, {"order": "spins opposed in all of the Ru–Ru pairs at 3.92 Å and none at 6.40 Å", "energy_meV_per_magnetic_atom": -13.6}, {"order": "spins opposed in half of the Ru–Ru pairs at 3.92 Å and half at 6.40 Å", "energy_meV_per_magnetic_atom": -9.1}, {"order": "parallel spins", "energy_meV_per_magnetic_atom": 0}]}, "measured": ["The measured magnetic order is antiferromagnetic, with no doubling of the cell, at 10 K, by resonant x-ray scattering, on a single crystal (Porter et al., arXiv:1807.00721, 2018).", "The measured ordered moment of its Ru atoms is 1.3 μB, by neutron diffraction, on a powder (quoted by Steffens et al., arXiv:cond-mat/0502332, 2005).", "A real order can be non-collinear, or repeat over a longer distance than any of the few arrangements that are calculated.", "An ordered moment that is measured by neutrons includes the orbital part, and in an antiferromagnet is lowered by zero-point fluctuations of the spins, while a calculated one is the spin within a sphere."], "ground_state": {"method": "r²SCAN", "program": "dft", "energy_above_hull_meV_per_atom": 21}, "notes_on_the_results": {"notes": ["By their coarse meshes of k-points, the list's energies can be several meV off.", "Spins are opposed in all of the Ru–Ru pairs at 3.92 Å and in none at 5.36 Å. The spins form alternating (100) layers, 2.7 Å apart. The pairs that O bridges at over 140° are Ru–O–Ru at 3.92 Å (148°), all opposed.", "This is the lowest state found from 23 collinear starts. The list's distances and energies, per Ru, are from rougher runs with fewer k-points, on one structure close to the final one. With the two compared states relaxed and with the full k-points, this state lies 2.5 meV per Ru below parallel spins. The list leaves out further states, from −2.5 up.", "Without a U, the gap in r²SCAN of a compound with moments on an open d shell can be several times too narrow.", "The ground state leaves out spin–orbit coupling, which is strong on Ru, and can change or remove the moments, and with them the order and any gap."]}}